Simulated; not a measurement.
{"formula": "V4Rh5In", "space_group": "P4/mmm", "property": "Bader charges", "method": {"name": "r²SCAN, with Bader's analysis of the density", "program": "our DFT code", "known_error": "In our tests on over 100 crystals, our DFT code's and VASP's mean charges of an element differed by 0.01 e in the median, and by about 0.3 e at most, in perchlorates, where our DFT code's match a calculation with all the electrons."}, "notes": ["Sites are numbered by element in the order of the structure's list, and are given only where an element's atoms differ by 0.05 e or more.", "A Bader charge is not an oxidation state: in a salt it's usually smaller, and in an alloy it also counts how the atoms share the space.", "Our own script averages the atoms' charges, and gives any maximum of the density on a bond between two like atoms of a non-metal or metalloid to those atoms.", "Electrons between the atoms, as in an electride, count as an atom's unless the density has a maximum there.", "The remaining notes are on the crystal's structure and ground state.", "r²SCAN can give a metal moments that are too large, or that the real one lacks, and can choose the wrong order."], "caution": "The crystal's structure or ground state is in some doubt; see the notes after the results.", "values": {"mean_charges_e": {"V": 1.13, "Rh": -1.0, "In": 0.48}, "charges_of_unlike_sites_e": {"Rh1": -1.11, "Rh2": -1.1, "Rh3": -0.85}, "mean_basin_volumes_Å3": {"V": 9.8, "Rh": 17.6, "In": 15.3}}, "structure": {"cell": {"a": 2.815, "c": 17.939}, "sites": [["V", "2g", 0, 0, 0.0983], ["V", "2g", 0, 0, 0.2947], ["Rh", "1c", 0.5, 0.5, 0], ["Rh", "2h", 0.5, 0.5, 0.1948], ["Rh", "2h", 0.5, 0.5, 0.3859], ["In", "1b", 0, 0, 0.5]], "relaxed_in": "r²SCAN", "starting_structure": "a calculated one from the Alexandria database"}, "ground_state": {"method": "r²SCAN", "program": "our DFT code", "energy_above_hull_meV_per_atom": 49, "magnetic_order": "antiferromagnetic", "kind_of_order_is_decided_in_this_method": false}, "notes_on_the_results": {"notes": ["The remaining notes are on the crystal's structure and ground state.", "The magnetic order is undecided, since the lowest states are too close to rank with confidence."]}, "run_times": {"this_property": ["Our DFT code, r²SCAN single point with Bader charges (10 atoms, 1,024 k-points, spin-polarised): 77 s on 16 vCPUs (AMD EPYC)."]}}